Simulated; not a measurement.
{"formula": "Sc3Rh2PdSn3", "space_group": "P-62m", "property": "Mössbauer parameters", "of": {"nucleus": "119Sn"}, "method": {"name": "r²SCAN", "program": "dft", "known_error": "In our tests its isomer shifts missed 27 measured ones by 0.12 mm/s on average, and its splittings were typically a quarter off, and too large for tin(II)."}, "notes": ["The parameters are for atoms at rest. Velocities are for the γ ray of 23.87 keV. The splitting has the sign of eQVzz, for the excited level's tabulated quadrupole moment Q of −132 mb (Stone, IAEA, INDC(NDS)-0833, 2021).", "The isomer shift is against CaSnO₃ or SnO₂, from the density at the nucleus by a straight line that is fitted to the measured shifts of 27 sites. How well it ranks similar crystals hasn't been tested.", "Spin–orbit coupling is left out, which can move the gradients at and beside Sn. In our tests it moved some heavy elements' by next to nothing, and Bi's in Bi₂Se₃ by over half.", "Where the asymmetry is near 1, the signs and Vzz's axis say little."], "values": {"sites": {"Sn": {"isomer_shift_mm_per_s": 1.66, "quadrupole_splitting_mm_per_s": -1.38, "Vzz_1e21_V_per_m2": 14.7, "asymmetry": 0.91, "Vzz_axis": "along c"}}}, "structure": {"cell": {"a": 7.578, "c": 3.407}, "sites": [["Sc", "3f", 0.3927, 0, 0], ["Rh", "2d", "1/3", "2/3", 0.5], ["Pd", "1a", 0, 0, 0], ["Sn", "3g", 0.7186, 0, 0.5]], "relaxed_in": "r²SCAN", "starting_structure": "a calculated one from the Open Quantum Materials Database"}, "ground_state": {"method": "r²SCAN", "program": "dft", "energy_above_hull_meV_per_atom": 17, "magnetic_order": "none"}, "notes_on_the_results": {"notes": ["By Löwdin's projections, Sn's valence shell holds 1.37 s and 3.08 p electrons, of which the p orbital along the axis of Vzz holds 0.91 electrons, and the two across it 1.08 each on average. These counts move charge from anions to cations, so they compare only between sites with like neighbours, and to about 0.03 electron. In our tests an imbalance of under 0.2 electron followed the gradient poorly. In a few test crystals an s electron was worth about +3.6 mm/s of shift, and a p electron −0.4."]}, "run_times": {"this_property": ["r²SCAN single point with electric field gradients (9 atoms, 2,904 k-points): 18 s on 16 vCPUs (AMD EPYC).", "r²SCAN single point with electric field gradients (9 atoms, 1,539 k-points): 40 s on 4 vCPUs (AMD EPYC).", "r²SCAN single point (9 atoms, 735 k-points): 25 s on 4 vCPUs (AMD EPYC).", "Together these used 9.1 vCPU-minutes."]}}